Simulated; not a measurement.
{"formula": "Au4SnSb2", "space_group": "C2/c", "property": "Mössbauer parameters", "of": {"nucleus": "119Sn"}, "method": {"name": "r²SCAN", "program": "dft", "known_error": "In our tests its isomer shifts missed 27 measured ones by 0.12 mm/s on average, and its splittings were typically a quarter off, and too large for tin(II)."}, "notes": ["The parameters are for atoms at rest. Velocities are for the γ ray of 23.87 keV. The splitting has the sign of eQVzz, for the excited level's tabulated quadrupole moment Q of −132 mb (Stone, IAEA, INDC(NDS)-0833, 2021).", "The isomer shift is against CaSnO₃ or SnO₂, from the density at the nucleus by a straight line that is fitted to the measured shifts of 27 sites. How well it ranks similar crystals hasn't been tested.", "Spin–orbit coupling is left out, which can move the gradients at and beside Au, Sn and Sb. In our tests it moved some heavy elements' by next to nothing, and Bi's in Bi₂Se₃ by over half."], "structure": {"cell": {"a": 13.299, "b": 6.71, "c": 7.222, "beta": 105.39}, "sites": [["Au", "8f", 0.0918, 0.0211, 0.1628], ["Au", "8f", 0.1004, 0.3231, 0.4387], ["Sn", "4e", 0, 0.6659, 0.25], ["Sb", "8f", 0.2125, 0.3689, 0.1453]], "relaxed_in": "r²SCAN", "starting_structure": "a calculated one from the Alexandria database"}, "values": {"sites": {"Sn": {"isomer_shift_mm_per_s": 2.51, "quadrupole_splitting_mm_per_s": -1.15, "Vzz_1e21_V_per_m2": 13.2, "asymmetry": 0.52, "Vzz_axis": "at 55° to its shortest bond (to Au)"}}}, "ground_state": {"method": "r²SCAN", "program": "dft", "energy_above_hull_meV_per_atom": 56, "magnetic_order": "none"}, "notes_on_the_results": {"notes": ["By Löwdin's projections, Sn's valence shell holds 1.74 s and 2.61 p electrons, of which the p orbital along the axis of Vzz holds 0.73 electrons, and the two across it 0.94 each on average. These counts move charge from anions to cations, so they compare only between sites with like neighbours, and to about 0.03 electron. In our tests such counts followed large changes of a gradient, but not always those of about 10%. In a few test crystals an s electron was worth about +3.6 mm/s of shift, and a p electron −0.4."]}, "run_times": {"this_property": ["r²SCAN single point with electric field gradients, 2 runs (14 atoms): 18 s (288 k-points) and 53 s (640 k-points) on 16 vCPUs.", "r²SCAN single point (14 atoms, 300 k-points): 25 s on 16 vCPUs (AMD EPYC).", "Together these used 26 vCPU-minutes."]}}